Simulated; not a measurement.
{"material": "perovskite SrTiO₃ with 2 Ta for Ti and 1 Sr vacancy in 4 formula units, in the lowest arrangement found, stress-free", "wanted": "its permittivity, soft modes and gap, as a capacitor's dielectric", "series": ["perovskite SrTiO₃ with n times 2 Ta for Ti and 1 Sr vacancy, in the lowest arrangement found, stress-free: the share changes", "perovskite SrTiO₃ with 2 M for Ti and 1 Sr vacancy in 4 formula units, in the lowest arrangement found, stress-free: M changes"], "method": "Plane-wave PAW DFT in VASP 6.6.1 (a patched build, r10), at 0 K and without spin, in a neutral periodic cell, Sr₃Ti₂Ta₂O₁₂. It has a cutoff of 600 eV, mostly the GW potentials, a correction for Pulay stress, and 16 k-points, moved a quarter of a step off Γ. The learned potential PET-MAD relaxed all 3 distinct arrangements of the added and missing atoms. It then searched for distortions from 40 shaken starts, and PBEsol relaxed its lowest 3 minima and went on from the lowest. Each functional relaxed the atoms and the lattice itself, and went on downhill wherever a vibration at Γ was unstable, alone or with a strain, whose stiffness was taken from the learned potential. So only distortions with this cell's period were tried. Force constants are by central differences: along all 54 directions in PBEsol, and along the soft and polar ones (14 in r²SCAN+rVV10 and 14 in the LDA) in the others, with PBEsol's between the rest. Optical permittivities and Born charges are by perturbation theory, which VASP doesn't have for meta-GGAs. So each permittivity that is labelled r²SCAN+rVV10 has that functional's structure and forces, but PBEsol's optical part and Born charges on that structure. For fields of 1 MV/cm, the atoms are relaxed at fixed strain under the field's forces on their zero-field Born charges, with the symmetry that the field leaves. Gaps are on a finer mesh through Γ. A hybrid's is for the r²SCAN+rVV10 structure, as PBEsol's gap there plus the hybrid's change from it on a coarse mesh. The dielectric-dependent hybrid is PBE0 with its share of exact exchange set to 1 over PBEsol's mean optical permittivity there.", "definitions": "Permittivities are relative and at fixed strain, for one domain with classical ions at 0 K, and have no part from moving walls, hopping defects or carriers. a, b and c are the conventional axes of the ideal perovskite structure, as this cell deforms them. Where it shears them, values along a, b and c are along the three perpendicular directions that lie nearest to them. A mean is a third of the trace. A numerical range is for every force constant being 0.1 eV/Å² stiffer or softer, and a permittivity is given as over a value where a direction that carries a dipole is too flat to resolve. The permittivity between two fields is the change in electric displacement over the change in field, each applied to the relaxed cell. An axis's soft mode is the lowest transverse vibration that gives at least a tenth of the ions' permittivity along it, or else the one that gives most. Where several give about a tenth, a slight change in the forces can change which that is. A negative frequency is an imaginary one. A polar distortion is one that allows a polarisation which the ions on their ideal sites wouldn't, and may be only a dopant's off-centring. Shifts are from the nearest ideal sites, less the anions' mean shift. Their polarisation has no part from the electrons, and includes that of the atoms that move around a dopant or vacancy, which isn't ferroelectricity. Space groups hold within 0.012 Å, and coordinations are Hoppe's effective ones. A cell's framework is the bonds of the cations on Ti's sites, up to 1.3 times each one's mean length. The cell counts as its phase while it keeps most of the ideal framework's bonds, gains few others, and keeps roughly its shape, so it may be tilted, distorted, or rebuilt around a dopant.", "known_errors": ["Against measurements, where the first method is judged by marks that were set beforehand. In these checks alone, a cell with any polar distortion counts as having a 1/ε of 0, since none of the measured crystals is ferroelectric.", "1/ε of titanates and KTaO₃ at room temperature, in r²SCAN+rVV10, PBEsol and the LDA: 5 values are off by a mean 46%, 61% and 32%, or with signs −43%, −61% and −12% (mark 20%). That misses. Scored again afterwards, with each polar cell's own permittivity: 5 values are off by a mean 36%, 42% and 32%, or with signs −33%, −41% and −12%.", "1/ε of rutile, titanates and BaZrO₃ under 50 K, in r²SCAN+rVV10, PBEsol and the LDA: 6 values are off by a mean 32%, 49% and 31%, or with signs −27%, −49% and −2.7% (mark 20%). That misses.", "1/ε between undoped oxides or their axes, in r²SCAN+rVV10, PBEsol and the LDA: 20 changes are off by 23%, 24% and 26% of their mean size (mark 50%); the sign is right in 20, 20 and 20 of 20 (mark 80%). That passes. Scored again afterwards, with each polar cell's own permittivity: 20 changes are off by 24%, 26% and 26% of their mean size; the sign is right in 20, 19 and 20 of 20.", "1/ε with doping or alloying, in rutile, perovskites and MgO, where Al in rutile has only a sign, in r²SCAN+rVV10, PBEsol and the LDA: 7 changes are off by 132%, 122% and 136% of their mean size (mark 50%); the sign is right in 8, 5 and 7 of 10 (mark 80%). That misses. Scored again afterwards, with each polar cell's own permittivity: 7 changes are off by 62%, 72% and 63% of their mean size; the sign is right in 8, 6 and 7 of 10.", "Whether a crystal, alloy or strained film is ferroelectric when cold, in r²SCAN+rVV10, PBEsol and the LDA: it's right in 17, 15 and 17 of 19 (mark 80%). That passes.", "SrTiO₃'s permittivity between ±1 MV/cm at room temperature, from a fit that is probably extrapolated, and which of two directions in rutile a field lowers more, in r²SCAN+rVV10, PBEsol and the LDA: 1 value is off by 39%, 54% and 17%, or with signs 39%, 54% and 17% (mark 30%); the sign is right in 1, 1 and 1 of 1 (mark 100%). That misses.", "Undoped oxides' soft modes at room temperature, in r²SCAN+rVV10, PBEsol and the LDA: 11 values are off by a mean 17%, 27% and 15%, or with signs −14%, −27% and −9% (mark 15%). That misses.", "Undoped oxides' lattice constants at room temperature, in r²SCAN+rVV10, PBEsol and the LDA: 12 values are off by a mean 0.2%, 0.3% and 1.2%, or with signs −0.2%, −0.3% and −1.2% (mark 0.5%). That passes.", "Undoped oxides' optical permittivity, which for the first method is PBEsol's on its structure, in r²SCAN+rVV10, PBEsol and the LDA: 7 values are off by a mean 15%, 16% and 15%, or with signs 15%, 16% and 15% (mark 10%). That misses.", "Undoped oxides' gaps, mostly optical ones, in HSE06, the dielectric-dependent hybrid, r²SCAN+rVV10, PBEsol and the LDA: 18 values are off by a mean 8%, 6%, 29%, 42% and 40%, or with signs −2.6%, 3.0%, −29%, −42% and −40% (mark 10%); 11 changes are off by 38%, 20%, 38%, 48% and 43% of their mean size (mark 50%); the sign is right in 10, 11, 10, 9 and 10 of 11 (mark 80%). That passes.", "Undoped SrTiO₃ is slightly ferroelectric here in r²SCAN+rVV10 and PBEsol, but not in the LDA, so a change that undoes this can raise its permittivity. The real crystal isn't polar even when cold, because of its ions' quantum motion, which is left out here.", "A ferroelectric cell's permittivity is that of one frozen domain. So a dopant or strain that makes it more polar can lower it here, and yet raise it at room temperature, by bringing the Curie point nearer. No such permittivity has a check against measurements.", "A finer k-mesh moved a soft mode's force constant by up to 0.1 eV/Å² in rutile, anatase and SrTiO₃, which is about 3% of a permittivity of 100, and 30% of one of 1,000. Equivalent axes can differ by as much. Four cases were repeated whole on finer meshes, which moved their gaps by under 1%.", "In the first 63 repeats in Quantum ESPRESSO, with other potentials, PBEsol's 1/ε differed by a median 3%. Soft crystals differed more: KTaO₃'s permittivity was about 330 here and 2,500 there, and BaO's 109 and 75.", "A doped cell is one arrangement, and not an average over them. So the arrangement, and the cell's shape, can decide the sign of a change, and of a trend with the share.", "The learned potential slightly favours polar forms. Of the first 135 cells that were searched again from another seed, two ended lower, by 1 and 4 meV per formula unit. "], "doubts": ["Some of these results are doubtful; see the notes after them."], "static_permittivity_along_a_b_c": {"r²SCAN+rVV10": [382, 184, 216], "PBEsol": [476, 176, 305], "LDA": [239, 139, 188]}, "optical_permittivity_along_a_b_c": {"PBEsol on the r²SCAN+rVV10 structure": [5.82, 5.82], "PBEsol": [5.81, 5.78, 5.82], "LDA": [5.84, 5.82, 5.83]}, "along a (the most polarisable axis in PBEsol)": {"static_permittivity's_numerical_range": {"r²SCAN+rVV10": [245, "no upper bound"], "PBEsol": [310, "no upper bound"], "LDA": [187, "no upper bound"]}, "permittivity_between_fields_of_±1_MV_per_cm": {"r²SCAN+rVV10": 166, "PBEsol": 184, "LDA": 151}, "polarisation_gained_in_each_field_uC_per_cm2": {"r²SCAN+rVV10": [14.62, 14.62], "PBEsol": [16.17, 16.17], "LDA": [13.3, 13.3]}, "energy_stored_in_each_field_J_per_cm3": {"r²SCAN+rVV10": [5.53, 5.53], "PBEsol": [5.81, 5.81], "LDA": [5.51, 5.51]}}, "soft_mode_along_a_b_c_per_cm": {"r²SCAN+rVV10": [26, 107, 48], "PBEsol": [29, 63, 43], "LDA": [40, 117, 45]}, "its_share_of_the_ions'_permittivity": {"r²SCAN+rVV10": [0.48, 0.68, 0.13], "PBEsol": [0.5, 0.1, 0.35], "LDA": [0.42, 0.43, 0.37]}, "the_cell's_lowest_and_highest_optical_vibration_per_cm": {"PBEsol": [28, 888]}, "gap_eV": {"r²SCAN+rVV10": 2.49, "PBEsol": 2.13, "LDA": 2.13, "HSE06": 3.57, "dielectric-dependent hybrid": 3.61}, "dielectric-dependent_hybrid's_share_of_exact_exchange": 0.172, "space_group": {"r²SCAN+rVV10": "C2, with a polar distortion", "PBEsol": "C2, with a polar distortion", "LDA": "C2, with a polar distortion"}, "a_b_c_A": {"r²SCAN+rVV10": [3.912, 3.927, 3.927], "PBEsol": [3.906, 3.932, 3.92], "LDA": [3.871, 3.903, 3.885]}, "angles_deg": {"r²SCAN+rVV10": [90.0, 90.0, 90.0], "PBEsol": [90.0, 90.0, 90.0], "LDA": [90.0, 90.0, 90.0]}, "volume_per_formula_unit_A3": {"r²SCAN+rVV10": 60.33, "PBEsol": 60.19, "LDA": 58.71}, "mean_polar_shift_of_Ti_along_a_b_c_A": {"r²SCAN+rVV10": [0.0, -0.027, 0.0], "PBEsol": [0.0, -0.041, 0.0], "LDA": [0.0, -0.027, 0.0]}, "polarisation_of_the_ions'_shifts_by_formal_charges_uC_per_cm2": {"LDA": 4.0}, "mean_angle_at_the_anions_that_join_octahedra_deg": {"r²SCAN+rVV10": 171.9, "PBEsol": 170.3, "LDA": 169.0}, "what_explains_them_in_r²SCAN+rVV10": {"by_element": {"Sr": {"mean_bond_A": 2.741, "shortest_bond_A": 2.646, "coordination": 11.6, "largest_shift_A": 0.03, "mean_PBEsol_born_charge_along_a_b_c_e": [2.5, 2.53, 2.5]}, "Ti": {"mean_bond_A": 1.952, "shortest_bond_A": 1.929, "coordination": 6.0, "largest_shift_A": 0.03, "mean_PBEsol_born_charge_along_a_b_c_e": [7.36, 7.31, 7.4]}, "Ta": {"mean_bond_A": 1.976, "shortest_bond_A": 1.929, "coordination": 5.9, "largest_shift_A": 0.07, "mean_PBEsol_born_charge_along_a_b_c_e": [8.36, 8.3, 8.35]}, "O": {"largest_shift_A": 0.2, "mean_PBEsol_born_charge_along_a_b_c_e": [-3.25, -3.23, -3.25]}}, "framework's_bonds": {"ideal": 24, "lost": 0, "new": 0}, "valence_edge": {"over_the_mean_potential_at_the_oxygen_cores_eV": 122.25, "elements'_shares": {"O": 0.98}}, "conduction_edge": {"over_the_mean_potential_at_the_oxygen_cores_eV": 124.74, "elements'_shares": {"Ti": 0.64, "Ta": 0.29}}}, "changes": {"from": "perovskite SrTiO₃, stress-free", "1000 over the mean static permittivity": {"r²SCAN+rVV10": 2.3, "PBEsol": 0.0, "methods_agree_on_the_sign": "too close to tell"}, "the permittivity between fields of ±1 MV/cm along the most polarisable axis": {"r²SCAN+rVV10": -73.0, "PBEsol": -83.0, "LDA": -44.0, "methods_agree_on_the_sign": "yes"}, "the gap, in eV": {"r²SCAN+rVV10": 0.11, "PBEsol": 0.01, "LDA": 0.15, "HSE06": 0.08, "dielectric-dependent hybrid": 0.19, "methods_agree_on_the_sign": "too close to tell"}}, "r²SCAN+rVV10_structure": {"cell_A": [[3.912, 3.927, -0.001], [3.912, -3.927, -0.001], [0.001, 0.0, -7.854]], "fractional_positions": {"Sr": "0.9993 0.0007 0.0000; 0.4975 0.5025 0.5000; 0.4970 0.5030 0.0000", "Ti": "0.9981 0.5025 0.7481; 0.4975 0.0019 0.2519", "Ta": "0.9978 0.5009 0.2581; 0.4991 0.0022 0.7419", "O": "0.9818 0.4832 0.5031; 0.0177 0.5182 0.9993; 0.2565 0.2573 0.7581; 0.5168 0.0182 0.4969; 0.2589 0.2544 0.2418; 0.4818 0.9823 0.0007; 0.2563 0.7407 0.7403; 0.2593 0.7437 0.2597; 0.7496 0.2532 0.7755; 0.7456 0.7411 0.7582; 0.7468 0.2504 0.2245; 0.7427 0.7435 0.2419"}}, "notes_on_the_results": {"doubts": ["In r²SCAN+rVV10, PBEsol and the LDA a vibration that carries a dipole is so soft that the static permittivity along a (the most polarisable axis in PBEsol) is uncertain by more than 20%.", "In r²SCAN+rVV10, PBEsol and the LDA the cell is polar, so its permittivity may be a frozen ferroelectric's, and far from that at room temperature.", "In r²SCAN+rVV10 a vibration is so flat that the space group, and the directions of any tilts or polarisation, aren't settled."]}, "run_times": ["a search with the learned potential PET-MAD (19 atoms): 119 s on 16 vCPUs (Intel Xeon).", "PBEsol relaxation in VASP, 4 runs (19 atoms): 161 to 335 s each on 16 vCPUs (AMD EPYC, Intel Xeon).", "PBEsol forces on displaced atoms in VASP, 3 runs (19 atoms): 1,223 to 1,272 s each on 16 vCPUs (AMD EPYC, Intel Xeon).", "r²SCAN+rVV10 relaxation in VASP (19 atoms): 1,000 s on 16 vCPUs (Intel Xeon).", "PBEsol permittivity and Born charges by perturbation theory in VASP, 2 runs (19 atoms): 600 to 732 s each on 16 vCPUs (AMD EPYC, Intel Xeon).", "r²SCAN+rVV10 forces on displaced atoms in VASP, 4 runs (19 atoms): 484 to 975 s each on 16 vCPUs (AMD EPYC, Intel Xeon).", "r²SCAN+rVV10 relaxation under constant forces in VASP, 2 runs (19 atoms): 718 to 1,377 s each on 16 vCPUs (AMD EPYC).", "r²SCAN+rVV10 levels on a fine mesh in VASP (19 atoms): 400 s on 16 vCPUs (AMD EPYC).", "PBEsol relaxation under constant forces in VASP (19 atoms): 476 s on 16 vCPUs (AMD EPYC).", "PBEsol levels on a fine mesh in VASP, 2 runs (19 atoms): 170 to 252 s each on 16 vCPUs (AMD EPYC).", "LDA relaxation in VASP (19 atoms): 318 s on 16 vCPUs (AMD EPYC).", "LDA forces on displaced atoms in VASP, 2 runs (19 atoms): 143 to 929 s each on 16 vCPUs (AMD EPYC).", "LDA permittivity and Born charges by perturbation theory in VASP (19 atoms): 527 s on 16 vCPUs (AMD EPYC).", "LDA relaxation under constant forces in VASP (19 atoms): 285 s on 16 vCPUs (AMD EPYC).", "LDA levels on a fine mesh in VASP (19 atoms): 124 s on 16 vCPUs (Intel Xeon).", "HSE06 single point in VASP (19 atoms): 663 s on 32 vCPUs (AMD EPYC).", "dielectric-dependent hybrid single point in VASP (19 atoms): 469 s on 32 vCPUs (AMD EPYC)."]}